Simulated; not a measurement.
{"formula": "C2H7CuNO6P2", "space_group": "P2_1/c", "property": "refractive index and optical absorption", "method": {"name": "r²SCAN+rVV10 by independent particles, moved to HSE06's gap, without excitons, local fields, phonons or spin–orbit coupling", "program": "dft", "known_error": "We have no test on magnets, and in our tests on 54 other crystals with direct gaps over 1.2 eV, it missed the refractive index measured below the gap by 3% on average."}, "notes": ["The onsets share the error of HSE06's gap. In our tests on nine magnetic oxides of copper, HSE06's gap was always wider than the measured one, by 1.4 eV on average.", "Coordinates of k are in the reciprocal axes of the conventional cell.", "The remaining notes are on the crystal's structure and ground state.", "r²SCAN binds monovalent Cu in oxides too weakly against divalent Cu and the metal, by about 0.1 eV for each Cu atom in our test against measurement. So it makes Cu₂O unstable against CuO and Cu, though the real one is stable.", "Without a U, the gap in r²SCAN+rVV10 of a compound with moments on an open d shell can be several times too narrow.", "r²SCAN+rVV10 can choose the wrong magnetic order, or give one to a crystal that really has none."], "caution": "Some of these results are doubtful; see the notes after them.", "values": {"refractive_index_at_long_wavelengths": 1.62, "electronic_permittivity": 2.61, "refractive_index_at_589_nm": 1.63, "refractive_index_at_589_nm_by_polarisation": {"at 3° from c": 1.6, "nearly perpendicular to the bc plane": 1.63, "along b": 1.65}, "birefringence_at_long_wavelengths": 0.048, "birefringence_at_589_nm": 0.052, "abbe_number": 65, "onset_of_direct_absorption_at_1_per_μm_eV": 4.47, "onset_above_band_gap_eV": 0.07, "onset_of_direct_absorption_at_10_per_μm_eV": 5.9, "direct_absorption_at_589_nm_per_μm": 0, "efficiency_of_an_ideal_solar_cell_0.5_μm_thick_by_direct_absorption_percent": 0.0}, "structure": {"cell": {"a": 8.714, "b": 7.346, "c": 13.177, "beta": 123.93}, "sites": [["N", "4e", 0.2405, 0.1785, 0.4757], ["H", "4e", -0.0013, 0.7836, 0.3289], ["H", "4e", 0.0471, 0.7539, 0.6267], ["H", "4e", 0.0977, 0.1316, 0.0119], ["H", "4e", 0.1715, 0.5498, 0.043], ["H", "4e", 0.2077, 0.0942, 0.4043], ["H", "4e", 0.2493, 0.1466, 0.6374], ["H", "4e", 0.4585, 0.6095, 0.6715], ["Cu", "4e", 0.4745, 0.1956, 0.0252], ["C", "4e", 0.0879, 0.189, 0.9323], ["C", "4e", 0.2698, 0.0633, 0.5774], ["P", "4e", 0.116, 0.4982, 0.3546], ["P", "4e", 0.4914, 0.0198, 0.3325], ["O", "4e", 0.0221, 0.6602, 0.3748], ["O", "4e", 0.035, 0.0383, 0.7215], ["O", "4e", 0.328, 0.5222, 0.4309], ["O", "4e", 0.3829, 0.6133, 0.8586], ["O", "4e", 0.4287, 0.0107, 0.1949], ["O", "4e", 0.4759, 0.2157, 0.3598]], "relaxed_in": "r²SCAN+rVV10", "starting_structure": "a measured one from the Crystallography Open Database"}, "ground_state": {"method": "r²SCAN+rVV10", "program": "dft", "energy_above_hull_meV_per_atom": 134, "magnetic_order": "antiferromagnetic", "kind_of_order_is_decided_in_this_method": false}, "notes_on_the_results": {"notes": ["Every transition is moved up by 2.59 eV, which makes the least direct gap 4.41 eV, as in HSE06. That is also its band gap, to within 0.02 eV.", "The transition across r²SCAN+rVV10's least direct gap, at the zone-boundary point k = (0.5, 0, −0.5), is forbidden or nearly so: its Kane energy 2|p|²/m is under 0.01 eV. No transition at that point up to 3.0 eV higher has a mean Kane energy of 1 eV.", "The polarisations' onsets lie close together: their spread, from where one reaches 1 per μm to where all do, is 0.05 eV.", "Up to 11 eV, the mean ε₂, smoothed by 0.1 eV, has peaks of 0.17 at 4.7 eV, 0.62 at 6.1 eV and 0.80 at 7.1 eV.", "The shift exceeds the gap that it corrects, so the strength of the absorption near the edge is uncertain. Where that absorption is strong, the index is uncertain too, even at long wavelengths. In a magnet one shift for all transitions is crude, and those within an ion's own shell, which colour many such crystals, are missing. Local fields would lower the index and the absorption most for light polarised perpendicular to its chains.", "The remaining notes are on the crystal's structure and ground state.", "The magnetic order is undecided, since the lowest states are too close to rank with confidence.", "The gap depends on the order: in r²SCAN+rVV10 and on the same k-points, another state, with a net moment of 0.5 μB per formula unit, has a gap that is 0.08 eV narrower."]}, "run_times": {"this_property": ["HSE06 single point with band energies (76 atoms, 12 k-points, bands at 6 k-points, spin-polarised): 97 s on 32 vCPUs (AMD EPYC).", "r²SCAN+rVV10 single point with independent-particle optics (76 atoms, 60 k-points, 30-point k-mesh for the optics, 345 bands, k·p interpolation between the k-points, spin-polarised): 3.3 min on 16 vCPUs (AMD EPYC).", "r²SCAN+rVV10 single point with independent-particle optics (76 atoms, 60 k-points, 1 k-point for the optics, 97 empty bands, spin-polarised): 4.1 min on 16 vCPUs (AMD EPYC).", "Together these used 2.8 vCPU-hours."]}}